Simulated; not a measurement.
{"formula": "CeB4", "space_group": "P4/mbm", "property": "plasma frequency and Fermi velocity", "method": {"name": "r²SCAN", "program": "The DFT code and BoltzTraP2 26.3.1", "known_error": "In our tests on 28 metals, its plasma frequencies missed the measured ones by 13% in the median and were mostly too high, most of all in the magnets Fe and FeSn, at 1.7 and 2.6 times the measured."}, "notes": ["BoltzTraP2 interpolated the bands from 635 irreducible k-points. The sums over the Fermi surface are at 300 K, without spin–orbit coupling. The plasma frequency is Drude's, unscreened. All electrons are taken to have one mean free path λ, which isn't calculated. Correlations that make electrons heavier are left out.", "These are the figures of the magnetic order that is given, and can change much with that order.", "Where Ce's 4f states lie at the Fermi level, their correlation can make the real velocity and plasma frequency far lower.", "The remaining notes are on the crystal's structure and ground state.", "r²SCAN leaves the 4f electron of trivalent Ce at the Fermi level, which can make an insulator a metal. A partly filled 4f shell has several states in r²SCAN, and a calculation can end in one that is up to 0.1 eV per atom above the lowest."], "caution": "The crystal's structure or ground state is in some doubt; see the notes after the results.", "structure": {"cell": {"a": 7.178, "c": 4.076}, "sites": [["Ce", "4g", 0.1866, 0.6866, 0], ["B", "4e", 0, 0, 0.2021], ["B", "4h", 0.4116, 0.9116, 0.5], ["B", "8j", 0.0386, 0.1756, 0.5]], "relaxed_in": "r²SCAN", "starting_structure": "a measured one from the Crystallography Open Database"}, "values": {"plasma_frequency_eV": 2.81, "rms_fermi_velocity_1e5_m_per_s": 2.4, "resistivity_times_mean_free_path_1e-16_ohm_m2": 16.5, "lowest_plasma_frequency_eV": 2.44, "highest_plasma_frequency_eV": 3.45, "resistivity_times_mean_free_path_along_best_axis_1e-16_ohm_m2": 11.1, "resistivity_times_mean_free_path_along_worst_axis_1e-16_ohm_m2": 21.9, "spin_polarisation_of_current_percent": -30}, "ground_state": {"method": "r²SCAN", "program": "dft", "energy_above_hull_meV_per_atom": 0, "magnetic_order": "ferromagnetic", "kind_of_order_is_decided_in_this_method": false}, "notes_on_the_results": {"notes": ["The plasma frequency is 2.44 eV in the ab plane and 3.45 along c, with a root mean square of 2.81.", "The resistivity times λ is 21.9 × 10⁻¹⁶ Ω m² in the ab plane and 11.1 along c, with a harmonic mean of 16.5.", "The mean plasma frequency is 1.67 eV for the majority spin and 2.27 eV for the minority spin, which add in squares. In these sums the two spins have 0.36 and 0.19 states per eV and atom, with root-mean-square velocities of 1.76 and 3.30 × 10⁵ m/s. With one relaxation time, the current's spin polarisation is 30%, in favour of the minority spin.", "The remaining notes are on the crystal's structure and ground state.", "The magnetic order is undecided, since the lowest states are too close to rank with confidence. DFT often gives a metal weak moments that the real one lacks, so this one's may not be real."]}, "run_times": {"this_property": ["r²SCAN single point with band energies, 7 runs (20 atoms, 400 k-points, spin-polarised): from 47 s (bands at 110 k-points) to 69 s (bands at 48 k-points) on 16 vCPUs (AMD EPYC), summing to 6.9 min.", "BoltzTraP2, band interpolation and Boltzmann transport, 4 runs (20 atoms): from 8 s (23 bands, 110 irreducible k-points) to 10 s (25 bands, 635 irreducible k-points) on 4 vCPUs (AMD EPYC), summing to 35 s.", "Together these used 1.9 vCPU-hours."]}}